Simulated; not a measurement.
{"material": "CuZn(110) on W₂B(101) (CuAl₂ structure)", "family": "metal films on borides", "design": {"metal": "CuZn(110)", "substrate": "W2B(101)"}, "interface": "CuZn(110) on W₂B(101) (CuAl₂ structure)", "metal_structure": "caesium chloride", "model": "A clean film on a clean face, at 0 K. It is strained to a common cell with at least six of its atoms to a layer, and never to a smaller one or a multiple of that, even where the two lattices match, so it usually meets the face at many different sites. The work of adhesion is the work to part them, or twice the metal's surface energy if that is less. The contact angle follows from it by the Young–Dupré equation.", "method": "r²SCAN+rVV10 with PAW at 450 eV, in the DFT code. The learned potential PET-MAD searched for the face's reconstruction and the film's placing, and DFT relaxed the lowest that it found, with the ceramic's lower half held and the film's outer layers rigid. There is no dipole correction. Each material's crystal and surface energy, and an insulator's band edges, were calculated once beforehand, and aren't among this design's timed runs.", "check_against_measurements": {"summary": "The work of adhesion was compared with published wetting, mostly read at second hand (Samsonov 1973, Passerone 2006 and 2007, and others). Nearly all is of liquid drops, whose works were divided by 0.78, the median ratio of the liquids' measured tensions to the calculated surface energies. On 18 pairs, changes were 1.21 J/m² off, against 1.36 for predicting none. All 18 were calculated to wet fully, though 13 were measured at over 90°, perhaps on oxidised faces. Each value is then twice the metal's surface energy, whatever the substrate. With one disputed pair, Cu on TiB₂, the method is no better than predicting no change. The height is unchecked. Those pairs are all on TiB₂, ZrB₂ and HfB₂, so the other borides are unchecked, as are films of Sb, Bi and compounds.", "properties": {"work of adhesion": {"bar": "missed, with an error in a change of 1.21 J/m² where at most 0.45 was allowed, and 55% of signs right where 80% were needed", "least_change_taken_as_resolved": "1.3 J/m²"}}}, "warnings": ["The film is perfectly ordered, and none of its elements is let gather at a face. Its contact angle is only formal."], "caution": "Some of these results are doubtful; see the notes after them.", "work_of_adhesion_J_per_m2": 3.23, "work_to_part_J_per_m2": 3.84, "work_to_part_before_sides_relax_J_per_m2": 4.69, "work_to_part_by_PET_MAD_J_per_m2": 3.18, "given_back_as_sides_relax_J_per_m2": {"film": 0.72, "ceramic": 0.14}, "contact_angle_degrees": 0, "metal_surface_energy_J_per_m2": 1.61, "ceramic_surface_energy_mean_of_both_faces_J_per_m2": 3.9, "first_layer_above_highest_ceramic_atom_angstrom": 1.7, "first_layer_to_nearest_ceramic_atom": {"Cu–W": {"least_angstrom": 2.57, "mean_angstrom": 2.63, "film_atoms": 10, "film_atoms_near_the_least": 10, "near_means_within_angstrom": 0.35}, "Cu–B": {"least_angstrom": 2.17, "mean_angstrom": 2.65, "film_atoms": 10, "film_atoms_near_the_least": 5, "near_means_within_angstrom": 0.35}, "Zn–W": {"least_angstrom": 2.53, "mean_angstrom": 2.68, "film_atoms": 10, "film_atoms_near_the_least": 10, "near_means_within_angstrom": 0.35}, "Zn–B": {"least_angstrom": 2.29, "mean_angstrom": 2.67, "film_atoms": 10, "film_atoms_near_the_least": 6, "near_means_within_angstrom": 0.35}}, "in_the_top_angstrom_of_a_cell_of_the_bare_face": "2 W and 1 B", "area_angstrom2": 121.6, "film_principal_strains": [0.0547, -0.0345], "angle_as_laid_between_film_shortest_in_plane_bond_and_face_shortest_repeat_degrees": 14.5, "k_mesh": [3, 2, 1], "crystals": ["W₂B is indexed in I4/mcm, with a = 5.551 Å, c = 4.748 Å, as DFT relaxed it. It started from the Crystallography Open Database's entry 1511333, which PET-MAD relaxed first.", "CuZn is indexed in Pm-3m, with a = 2.906 Å, as DFT relaxed it. It started from the Crystallography Open Database's entry 9008814, which PET-MAD relaxed first."], "structure_relaxed_by_PET_MAD": {"cell_angstrom": [[2.13, 8.839, 0.0], [-13.762, 0.0, 0.0], [0.0, 0.0, 28.569]], "elements": ["W", "W", "W", "W", "W", "W", "B", "B", "B", "B", "B", "B", "W", "W", "W", "W", "W", "W", "W", "W", "W", "W", "W", "W", "B", "B", "B", "B", "B", "B", "W", "W", "W", "W", "W", "W", "W", "W", "W", "W", "W", "W", "B", "B", "B", "B", "B", "B", "W", "W", "W", "W", "W", "W", "W", "W", "W", "W", "W", "W", "B", "B", "B", "B", "B", "B", "W", "W", "W", "W", "W", "W", "W", "W", "W", "W", "W", "W", "B", "B", "B", "B", "B", "B", "W", "W", "W", "W", "W", "W", "W", "W", "W", "W", "W", "W", "B", "B", "B", "B", "B", "B", "W", "W", "W", "W", "W", "W", "Zn", "Zn", "Zn", "Zn", "Zn", "Zn", "Zn", "Zn", "Zn", "Zn", "Cu", "Cu", "Cu", "Cu", "Cu", "Cu", "Cu", "Cu", "Cu", "Cu", "Zn", "Zn", "Zn", "Zn", "Zn", "Zn", "Zn", "Zn", "Zn", "Zn", "Cu", "Cu", "Cu", "Cu", "Cu", "Cu", "Cu", "Cu", "Cu", "Cu", "Zn", "Zn", "Zn", "Zn", "Zn", "Zn", "Zn", "Zn", "Zn", "Zn", "Cu", "Cu", "Cu", "Cu", "Cu", "Cu", "Cu", "Cu", "Cu", "Cu", "Zn", "Zn", "Zn", "Zn", "Zn", "Zn", "Zn", "Zn", "Zn", "Zn", "Cu", "Cu", "Cu", "Cu", "Cu", "Cu", "Cu", "Cu", "Cu", "Cu"], "positions_angstrom": [[-6.668, 3.834, 5.5], [-7.896, 8.253, 5.5], [-2.08, 3.834, 5.5], [-3.309, 8.253, 5.5], [-11.255, 3.834, 5.5], [1.278, 8.253, 5.5], [-8.884, 3.282, 5.567], [-10.113, 7.701, 5.567], [-4.297, 3.282, 5.567], [-5.526, 7.701, 5.567], [0.29, 3.282, 5.567], [-0.939, 7.701, 5.567], [-7.805, 1.168, 5.92], [-9.034, 5.588, 5.92], [-3.218, 1.168, 5.92], [-4.447, 5.588, 5.92], [-12.392, 1.168, 5.92], [0.141, 5.588, 5.92], [-5.499, 1.873, 7.037], [-6.728, 6.293, 7.037], [-0.912, 1.873, 7.037], [-2.14, 6.293, 7.037], [-10.086, 1.873, 7.037], [-11.315, 6.293, 7.037], [-10.139, 4.243, 7.468], [-11.368, 8.662, 7.468], [-5.552, 4.243, 7.468], [-6.781, 8.662, 7.468], [-0.965, 4.243, 7.468], [-2.193, 8.662, 7.468], [-7.834, 3.646, 7.722], [-9.063, 8.066, 7.722], [-3.247, 3.646, 7.722], [-4.476, 8.066, 7.722], [-12.421, 3.646, 7.722], [0.112, 8.066, 7.722], [-7.821, 1.282, 8.917], [-9.05, 5.702, 8.917], [-3.234, 1.282, 8.917], [-4.463, 5.702, 8.917], [-12.408, 1.282, 8.917], [0.125, 5.702, 8.917], [-5.53, 0.716, 9.205], [-6.758, 5.136, 9.205], [-0.942, 0.716, 9.205], [-2.171, 5.136, 9.205], [-10.117, 0.716, 9.205], [-11.346, 5.136, 9.205], [-5.606, 3.076, 9.494], [-6.834, 7.495, 9.494], [-1.018, 3.076, 9.494], [-2.247, 7.495, 9.494], [-10.193, 3.076, 9.494], [-11.422, 7.495, 9.494], [-7.911, 3.68, 10.75], [-9.131, 8.105, 10.743], [-3.32, 3.683, 10.748], [-4.545, 8.099, 10.749], [-12.491, 3.686, 10.761], [0.04, 8.108, 10.742], [-6.718, 1.6, 10.99], [-7.948, 6.021, 10.984], [-2.125, 1.612, 10.985], [-3.359, 6.023, 10.981], [-11.296, 1.612, 10.986], [1.223, 6.028, 10.995], [-9.023, 1.085, 11.327], [-10.254, 5.492, 11.338], [-4.431, 1.077, 11.323], [-5.666, 5.488, 11.325], [0.163, 1.088, 11.328], [-1.074, 5.497, 11.33], [-5.725, 3.119, 12.521], [-6.928, 7.546, 12.485], [-1.122, 3.139, 12.529], [-2.356, 7.544, 12.508], [-10.312, 3.134, 12.559], [-11.51, 7.554, 12.491], [-8.06, 2.599, 12.921], [-9.295, 7.021, 12.932], [-3.467, 2.605, 12.911], [-4.692, 7.012, 12.924], [-12.635, 2.619, 12.94], [-0.096, 7.028, 12.892], [-6.812, 0.524, 13.147], [-8.08, 4.96, 13.144], [-2.215, 0.553, 13.131], [-3.462, 4.963, 13.132], [-11.373, 0.551, 13.14], [1.149, 4.974, 13.162], [-9.094, 1.104, 14.422], [-10.387, 5.584, 14.519], [-4.536, 1.074, 14.343], [-5.807, 5.502, 14.36], [0.077, 1.102, 14.37], [-1.198, 5.574, 14.392], [-9.093, 3.411, 14.502], [-10.276, 7.854, 14.48], [-4.498, 3.394, 14.454], [-5.705, 7.82, 14.513], [0.093, 3.408, 14.488], [-1.129, 7.862, 14.504], [-6.814, 2.92, 14.862], [-7.972, 7.349, 14.804], [-2.232, 2.992, 14.865], [-3.43, 7.313, 14.873], [-11.394, 2.893, 14.919], [1.178, 7.367, 14.816], [1.695, 15.881, 16.851], [-0.246, 11.319, 17.585], [-2.297, 8.926, 16.844], [-1.638, 13.759, 16.082], [-4.71, 9.428, 16.206], [-6.018, 13.811, 16.02], [-6.818, 11.303, 16.794], [-9.192, 7.107, 17.039], [-10.712, 13.73, 16.021], [2.13, 8.987, 16.934], [2.228, 6.554, 17.13], [2.037, 11.484, 16.564], [-0.096, 9.45, 15.896], [0.61, 13.668, 16.936], [-2.419, 11.364, 16.478], [-5.617, 6.815, 16.614], [-3.929, 13.175, 17.008], [-7.079, 8.761, 16.911], [-8.414, 13.203, 16.976], [-9.314, 9.364, 15.921], [1.218, 7.526, 19.044], [1.341, 12.733, 19.023], [-0.777, 9.202, 18.894], [-1.214, 15.664, 17.792], [-3.03, 11.62, 18.879], [-5.441, 8.074, 18.82], [-5.538, 13.159, 18.871], [-7.812, 9.555, 19.042], [-7.88, 14.689, 19.023], [4.023, 11.042, 17.907], [3.642, 13.564, 18.852], [1.602, 10.279, 18.975], [-1.211, 6.388, 19.046], [-1.083, 13.354, 18.784], [-3.186, 9.028, 19.066], [-3.254, 14.409, 18.962], [-5.416, 10.581, 18.843], [-7.613, 6.944, 18.932], [-7.791, 12.082, 19.05], [-10.134, 8.503, 18.91], [2.38, 14.699, 21.014], [0.152, 11.163, 21.014], [-2.076, 7.628, 21.014], [-2.174, 12.931, 21.014], [-4.402, 9.396, 21.014], [-4.501, 14.699, 21.014], [-6.729, 11.163, 21.014], [-8.957, 7.628, 21.014], [-9.055, 12.931, 21.014], [2.479, 9.396, 21.014], [2.528, 6.744, 21.014], [2.43, 12.047, 21.014], [0.202, 8.512, 21.014], [0.103, 13.815, 21.014], [-2.125, 10.279, 21.014], [-4.353, 6.744, 21.014], [-4.451, 12.047, 21.014], [-6.679, 8.512, 21.014], [-6.778, 13.815, 21.014], [-9.006, 10.279, 21.014], [1.365, 7.628, 23.069], [1.266, 12.931, 23.069], [-0.962, 9.396, 23.069], [-1.06, 14.699, 23.069], [-3.288, 11.163, 23.069], [-5.516, 7.628, 23.069], [-5.615, 12.931, 23.069], [-7.843, 9.396, 23.069], [-7.941, 14.699, 23.069], [3.593, 11.163, 23.069], [3.544, 13.815, 23.069], [1.316, 10.279, 23.069], [-0.912, 6.744, 23.069], [-1.011, 12.047, 23.069], [-3.239, 8.512, 23.069], [-3.337, 13.815, 23.069], [-5.565, 10.279, 23.069], [-7.793, 6.744, 23.069], [-7.892, 12.047, 23.069], [-10.12, 8.512, 23.069]]}, "structure_relaxed_by_DFT": {"cell_angstrom": [[2.13, 8.839, 0.0], [-13.762, 0.0, 0.0], [0.0, 0.0, 28.569]], "elements": ["W", "W", "W", "W", "W", "W", "B", "B", "B", "B", "B", "B", "W", "W", "W", "W", "W", "W", "W", "W", "W", "W", "W", "W", "B", "B", "B", "B", "B", "B", "W", "W", "W", "W", "W", "W", "W", "W", "W", "W", "W", "W", "B", "B", "B", "B", "B", "B", "W", "W", "W", "W", "W", "W", "W", "W", "W", "W", "W", "W", "B", "B", "B", "B", "B", "B", "W", "W", "W", "W", "W", "W", "W", "W", "W", "W", "W", "W", "B", "B", "B", "B", "B", "B", "W", "W", "W", "W", "W", "W", "W", "W", "W", "W", "W", "W", "B", "B", "B", "B", "B", "B", "W", "W", "W", "W", "W", "W", "Zn", "Zn", "Zn", "Zn", "Zn", "Zn", "Zn", "Zn", "Zn", "Zn", "Cu", "Cu", "Cu", "Cu", "Cu", "Cu", "Cu", "Cu", "Cu", "Cu", "Zn", "Zn", "Zn", "Zn", "Zn", "Zn", "Zn", "Zn", "Zn", "Zn", "Cu", "Cu", "Cu", "Cu", "Cu", "Cu", "Cu", "Cu", "Cu", "Cu", "Zn", "Zn", "Zn", "Zn", "Zn", "Zn", "Zn", "Zn", "Zn", "Zn", "Cu", "Cu", "Cu", "Cu", "Cu", "Cu", "Cu", "Cu", "Cu", "Cu", "Zn", "Zn", "Zn", "Zn", "Zn", "Zn", "Zn", "Zn", "Zn", "Zn", "Cu", "Cu", "Cu", "Cu", "Cu", "Cu", "Cu", "Cu", "Cu", "Cu"], "positions_angstrom": [[-6.668, 3.834, 5.5], [-7.896, 8.253, 5.5], [-2.08, 3.834, 5.5], [-3.309, 8.253, 5.5], [-11.255, 3.834, 5.5], [1.278, 8.253, 5.5], [-8.884, 3.282, 5.567], [-10.113, 7.701, 5.567], [-4.297, 3.282, 5.567], [-5.526, 7.701, 5.567], [0.29, 3.282, 5.567], [-0.939, 7.701, 5.567], [-7.805, 1.168, 5.92], [-9.034, 5.588, 5.92], [-3.218, 1.168, 5.92], [-4.447, 5.588, 5.92], [-12.392, 1.168, 5.92], [0.141, 5.588, 5.92], [-5.499, 1.873, 7.037], [-6.728, 6.293, 7.037], [-0.912, 1.873, 7.037], [-2.14, 6.293, 7.037], [-10.086, 1.873, 7.037], [-11.315, 6.293, 7.037], [-10.139, 4.243, 7.468], [-11.368, 8.662, 7.468], [-5.552, 4.243, 7.468], [-6.781, 8.662, 7.468], [-0.965, 4.243, 7.468], [-2.193, 8.662, 7.468], [-7.834, 3.646, 7.722], [-9.063, 8.066, 7.722], [-3.247, 3.646, 7.722], [-4.476, 8.066, 7.722], [-12.421, 3.646, 7.722], [0.112, 8.066, 7.722], [-7.821, 1.282, 8.917], [-9.05, 5.702, 8.917], [-3.234, 1.282, 8.917], [-4.463, 5.702, 8.917], [-12.408, 1.282, 8.917], [0.125, 5.702, 8.917], [-5.53, 0.716, 9.205], [-6.758, 5.136, 9.205], [-0.942, 0.716, 9.205], [-2.171, 5.136, 9.205], [-10.117, 0.716, 9.205], [-11.346, 5.136, 9.205], [-5.606, 3.076, 9.494], [-6.834, 7.495, 9.494], [-1.018, 3.076, 9.494], [-2.247, 7.495, 9.494], [-10.193, 3.076, 9.494], [-11.422, 7.495, 9.494], [-7.911, 3.695, 10.74], [-9.134, 8.119, 10.736], [-3.324, 3.695, 10.738], [-4.545, 8.112, 10.74], [-12.493, 3.701, 10.749], [0.041, 8.119, 10.73], [-6.725, 1.605, 10.978], [-7.958, 6.03, 10.977], [-2.131, 1.617, 10.97], [-3.369, 6.033, 10.975], [-11.304, 1.618, 10.981], [1.217, 6.039, 10.988], [-9.03, 1.108, 11.318], [-10.262, 5.514, 11.328], [-4.443, 1.1, 11.306], [-5.677, 5.507, 11.313], [0.155, 1.115, 11.316], [-1.085, 5.52, 11.312], [-5.731, 3.126, 12.502], [-6.93, 7.555, 12.478], [-1.128, 3.15, 12.509], [-2.352, 7.558, 12.494], [-10.314, 3.146, 12.538], [-11.509, 7.57, 12.479], [-8.058, 2.611, 12.894], [-9.294, 7.04, 12.904], [-3.471, 2.622, 12.894], [-4.691, 7.026, 12.914], [-12.638, 2.642, 12.924], [-0.093, 7.047, 12.872], [-6.816, 0.526, 13.12], [-8.082, 4.964, 13.12], [-2.215, 0.564, 13.092], [-3.462, 4.972, 13.107], [-11.374, 0.558, 13.116], [1.143, 4.989, 13.134], [-9.095, 1.1, 14.377], [-10.382, 5.58, 14.473], [-4.54, 1.08, 14.299], [-5.801, 5.492, 14.326], [0.071, 1.111, 14.332], [-1.195, 5.586, 14.351], [-9.118, 3.415, 14.52], [-10.296, 7.873, 14.509], [-4.51, 3.399, 14.443], [-5.724, 7.82, 14.523], [0.075, 3.427, 14.476], [-1.145, 7.891, 14.55], [-6.835, 2.942, 14.833], [-7.993, 7.367, 14.769], [-2.246, 3.019, 14.83], [-3.437, 7.347, 14.844], [-11.414, 2.945, 14.89], [1.162, 7.394, 14.781], [1.675, 15.918, 16.798], [-0.292, 11.31, 17.53], [-2.287, 8.929, 16.766], [-1.653, 13.774, 16.051], [-4.714, 9.455, 16.216], [-6.034, 13.832, 16.008], [-6.885, 11.295, 16.728], [-9.215, 7.123, 16.975], [-10.74, 13.758, 16.008], [2.131, 9.014, 16.868], [2.215, 6.579, 17.068], [2.013, 11.511, 16.522], [-0.1, 9.472, 15.839], [0.583, 13.701, 16.865], [-2.458, 11.365, 16.426], [-5.599, 6.847, 16.546], [-3.935, 13.217, 16.929], [-7.092, 8.767, 16.849], [-8.436, 13.237, 16.922], [-9.297, 9.406, 15.9], [1.212, 7.543, 18.966], [1.346, 12.698, 18.911], [-0.82, 9.134, 18.804], [-1.206, 15.692, 17.758], [-3.067, 11.679, 18.808], [-5.446, 8.089, 18.758], [-5.555, 13.149, 18.786], [-7.833, 9.54, 18.973], [-7.889, 14.698, 18.958], [3.948, 11.056, 17.937], [3.604, 13.61, 18.795], [1.526, 10.244, 18.92], [-1.191, 6.353, 18.978], [-1.068, 13.36, 18.718], [-3.236, 9.133, 18.943], [-3.234, 14.411, 18.891], [-5.446, 10.596, 18.766], [-7.592, 6.918, 18.811], [-7.808, 12.08, 18.966], [-10.156, 8.521, 18.839], [2.373, 14.71, 20.918], [0.145, 11.174, 20.918], [-2.083, 7.638, 20.918], [-2.182, 12.942, 20.918], [-4.41, 9.406, 20.918], [-4.508, 14.71, 20.918], [-6.736, 11.174, 20.918], [-8.964, 7.638, 20.918], [-9.062, 12.942, 20.918], [2.471, 9.406, 20.918], [2.52, 6.754, 20.918], [2.422, 12.058, 20.918], [0.194, 8.522, 20.918], [0.096, 13.826, 20.918], [-2.132, 10.29, 20.918], [-4.36, 6.754, 20.918], [-4.459, 12.058, 20.918], [-6.687, 8.522, 20.918], [-6.785, 13.826, 20.918], [-9.013, 10.29, 20.918], [1.357, 7.638, 22.973], [1.259, 12.942, 22.973], [-0.969, 9.406, 22.973], [-1.068, 14.71, 22.973], [-3.296, 11.174, 22.973], [-5.524, 7.638, 22.973], [-5.622, 12.942, 22.973], [-7.85, 9.406, 22.973], [-7.948, 14.71, 22.973], [3.585, 11.174, 22.973], [3.536, 13.826, 22.974], [1.308, 10.29, 22.974], [-0.92, 6.754, 22.974], [-1.018, 12.058, 22.974], [-3.246, 8.522, 22.974], [-3.345, 13.826, 22.974], [-5.573, 10.29, 22.974], [-7.801, 6.754, 22.974], [-7.899, 12.058, 22.974], [-10.127, 8.522, 22.974]]}, "work_of_adhesion_is_capped": "The calculated work to part is larger than the metal's own work of cohesion, so the work of adhesion is the latter. The work to part is the interface's, and a margin of under about 0.1 J/m² doesn't settle which would break first.", "notes_on_the_results": {"warnings": ["The first layer's atoms have moved sideways against one another by 0.9 Å in rms, so that layer has turned or rearranged under the rest of the film, and the results are for that structure. In PET-MAD this placing takes 3.18 J/m² to part, against a median of 3.12 for all 16."]}, "run_times": ["search of a film's placings with PET-MAD (188 atoms): 509 s on 16 vCPUs (AMD EPYC).", "r²SCAN+rVV10 relaxation of a slab, 6 runs (80 to 188 atoms): 59 to 1,312 s each on 16 vCPUs (AMD EPYC, Intel Xeon)."]}